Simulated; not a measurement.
{"property": "core-level binding energies and their shifts (XPS)", "surface": "hydroxylated monoclinic HfO₂(-111), with 2.3 terminal OH and 2.3 bridging OH per nm²", "species": "HfBr4 (hafnium tetrabromide), adsorbed whole. Its Hf is bonded to 2 O of the surface; 3 of its Br are each bonded to 1 Hf of the surface. Within the slab 1 O–H bond opened and 1 O–H bond formed.", "structure_from": "r²SCAN+rVV10 in our DFT code relaxed it, after a search with a learned potential. It's the lowest structure found in which the adsorbate stays whole, but the search also met a lower product of a reaction. In that functional it lies at -3.01 eV from the clean slab and the free adsorbate.", "series": ["Core levels after adsorption of compounds of Hf on hydroxylated monoclinic HfO₂(-111), with 2.3 terminal OH and 2.3 bridging OH per nm², changing the ligands", "Core levels after adsorption of HfBr4 on hydroxylated crystalline oxides, changing the oxide", "Core levels after adsorption of HfBr4 on the metals, nitrides and oxides that meet in selective deposition, changing the surface"], "slab": "The slab was cut from the bulk crystal, with 3 trilayers, of which the lowest is held. Water was split on it, at places that were sought with the learned potential PET-MAD and ranked in r²SCAN+rVV10. Its back has the same ending, which is held too. Here its cell has 12 H, 78 O, 37 Hf and 4 Br in all, on 1.31 nm², which makes 0.76 of the added species per nm². A terminal OH can lean over to bridge two Hf at almost no change of energy, so an adsorbate can move it. On the like face of ZrO₂ every OH is bridging.", "definition": "A binding energy is the energy that takes one electron out of that atom's core shell, with the other electrons relaxed and the nuclei held, as in the main line of an X-ray photoelectron spectrum (XPS). It counts from the clean face's vacuum level, with the substrate's own lines held where they are on the clean face, as spectra are aligned in practice. A measured spectrum counts from the sample's Fermi level, and so lies several eV lower, so it's the distances between the lines here, the substrate's included, that compare with one. A shift is this line less the other, so that a positive one is a higher binding energy. Its initial-state part is the change in the depth of the shell's Kohn–Sham level without a hole, and its final-state part is the rest, which is negative where the hole is better screened. Satellites, multiplets and vibrations are left out.", "method": "Plane-wave PAW DFT in VASP 6.6.1, in r²SCAN, HSE06 and PBEsol, all on that one structure, with a cutoff of 450 eV, real-space projectors, Gaussian smearing of 0.05 eV, the Γ point, and the Coulomb kernel cut off across the vacuum. The PAW files are H, O, Hf_sv_GW and Br_GW. Each energy is the difference of two self-consistent total energies, with and without the hole (ΔSCF). The hole is spherical and has no spin, and the rest of the core is frozen. The runs have no spin. The electron leaves the slab. Our own classical correction turns the thin slab, with a hole in every cell, into a thick solid with one hole. It treats the hole as a charge in a layered dielectric (after Komsa and Pasquarello, Phys. Rev. Lett. 110, 095505, 2013), whose permittivity is the slab's own answer to a field in r²SCAN. With a hole the bands' fillings are held, with few or no empty bands, so VASP's warnings of too few bands and of their order are expected. The energy is minimised until a step gains under 3 meV, or for at most 16 steps (twice, if those still gain over 30), in PBEsol from the ground state's orbitals, and then in each other functional from the last one's. That aims at the state which grows out of the ground state, though where the hole pulls an empty level down, electrons can drift into it. Charges are Bader's, from critic2, and count the hole's own. They're only a rough guide to a shift, since a hole makes its atom's basin swell, and the border between two atoms of one element moves easily. So a species' gain of Bader electrons overstates what the hole draws from the slab, most of all where its atom is bonded to the surface. A bond here is a distance within about 0.4 Å of the sum of two covalent radii.", "scale": "The calculation gives only differences, so each functional is made to match one measured line of each element, which no shift depends on: Hf 4f7/2 at 14.2 eV from the Fermi level in hafnium (as given by the X-Ray Data Booklet), with HSE06 made to match r²SCAN on HfCl4 gas instead; Br 3d5/2 at 77.36 eV in HBr gas (as given by Beach, 1985); O 1s at 539.9 eV in H2O gas (as given by Ozaki et al., 2016). ", "known_errors": "Our lab check was on OH, water and small molecules on oxides, half of them on TiO₂. r²SCAN missed 14 measured shifts between two lines of one element in one sample by 0.30 eV on average, or 11% of their mean size (HSE06 by 0.31 eV and PBEsol by 0.29 eV), and by 1.1 at most, and had the right sign in 14 of the 14 of 0.2 eV or more. It missed 4 distances between lines of unlike elements by 0.34 eV on average, or 0.16% (HSE06 by 0.26 eV and PBEsol by 0.53 eV), and by 0.5 at most. That met our own marks. It had no case like this one, with such a species on this sort of substrate, so these values' errors may be larger. A transition metal's own line in a compound is less sure: r²SCAN missed 6 measured shifts of Ti, Cr, Fe and Co between gases by 0.45 eV on average, or 18% (HSE06 by 0.30 eV). The scale of Hf is set in a metallic crystal, and carries over to other materials less well. On such scales r²SCAN's binding energies of gases were off from measurements by -0.1 to +0.1 eV for Sn, -1.2 to -0.3 eV for Ti, -1.1 to -0.3 eV for Cr, +0.3 to +0.4 eV for Fe and +0.2 to +0.9 eV for Co (at most 0.3%), and no other element was tested. A distance between such a line and another element's has that error too, and shifts between like compounds should be surer. On the molecules by which we chose the PAW files, r²SCAN's shifts differed on average from those of all-electron PySCF, whose whole core relaxes, by 0.04 eV for Hf (2%; 3 molecules; 0.25 eV in the final-state part alone), 0.08 eV for Br (3%; 4 molecules; 0.01 eV in the final-state part alone) and 0.03 eV for O (2%; 8 molecules; 0.05 eV in the final-state part alone). In tests on a few insulators and semiconductors, a line moved by 0.03 eV on average and 0.16 at most with the holes twice as far apart, at the same coverage (21 holes, in PBEsol); by 0.03 eV on average and 0.10 at most with a thicker slab (9 holes, in PBEsol); by 0.01 eV on average and 0.08 at most with a finer k-mesh (15 holes, in PBEsol); by 0.03 eV on average and 0.13 at most with a cutoff of 600 eV and exact projectors (9 holes, in r²SCAN). Between our thin slabs of one compound, the distance of the substrate's own lines from each other varies by up to about 0.4 eV (0.7 in SrTiO₃). No shift of a surface species from a free molecule was checked against measurements, and such a one also has the error of the face's vacuum level. The lines are for this coverage, and include the field of the species in the other cells. In three PBEsol tests outside metals, a quarter of the coverage moved a line by 0.14 to 0.37 eV, or 14 to 27% of the species' change to the vacuum level. A line also depends on its structure: bonds 0.02 Å shorter moved one molecule's Hf 4f by 0.22 eV.", "substrate": {"about": "Its own lines are of a hole on one atom near the clean slab's middle, which is only 5 Å under its outermost atoms, moved by their initial-state shifts to the mean of that element's atoms there.", "binding_energy_eV": {"Hf 4f7/2": {"r²SCAN": 21.33, "HSE06": 21.31, "PBEsol": 20.97}, "O 1s": {"r²SCAN": 535.2, "HSE06": 535.2, "PBEsol": 535.35}}, "standard_deviation_of_those_atoms'_levels_in_r²SCAN_eV": {"Hf": 0.05, "O": 0.21}, "electronic_permittivity_in_the_slab's_middle_in_r²SCAN": 4.5, "change_of_the_vacuum_level_from_the_clean_face's_in_r²SCAN_eV": 0.8}, "lines": [{"line": "Hf 4f7/2", "atom": "Hf1", "which_is": "Hf in HfBr4, bonded to 4 Br, and to 2 O of the surface", "atoms_like_it_with_itself": 1, "bond_lengths_ang": {"Br": [2.53, 2.58, 2.78, 2.84], "surface O": [1.96, 2.21]}, "height_over_the_clean_face's_outermost_heavy_atom_ang": 0.6, "binding_energy_eV": {"r²SCAN": 22.1, "HSE06": 22.13, "PBEsol": 21.7}, "shifts": [{"from": "the substrate's own line", "eV": {"r²SCAN": 0.78, "HSE06": 0.82, "PBEsol": 0.72}, "initial-state_part_in_r²SCAN_eV": 1.0, "final-state_part_in_r²SCAN_eV": -0.22}, {"from": "free HfBr4's Hf bonded to 4 Br", "eV": {"r²SCAN": -1.78, "HSE06": -1.75, "PBEsol": -1.8}, "initial-state_part_in_r²SCAN_eV": -0.67, "final-state_part_in_r²SCAN_eV": -1.11}], "in_r²SCAN": {"bader_charge_without_and_with_the_hole_e": [2.38, 2.33], "species'_gain_of_bader_electrons_with_the_hole": 0.4, "correction_for_the_hole's_images_already_included_eV": 2.65}}, {"line": "Br 3d5/2", "atom": "Br2", "which_is": "Br in HfBr4, bonded to Hf, and to Hf of the surface", "atoms_like_it_with_itself": 3, "bond_lengths_ang": {"Hf": [2.78], "surface Hf": [2.98]}, "height_over_the_clean_face's_outermost_heavy_atom_ang": 0.8, "binding_energy_eV": {"r²SCAN": 73.92, "HSE06": 73.95, "PBEsol": 73.97}, "shifts": [{"from": "free HfBr4's Br bonded to Hf", "eV": {"r²SCAN": -2.26, "HSE06": -2.25, "PBEsol": -2.21}, "initial-state_part_in_r²SCAN_eV": -0.95, "final-state_part_in_r²SCAN_eV": -1.31}], "in_r²SCAN": {"bader_charge_without_and_with_the_hole_e": [-0.64, 0.03], "species'_gain_of_bader_electrons_with_the_hole": 0.21, "range_of_the_like_atoms'_initial-state_shifts_from_this_one_eV": [-0.1, 0.18], "correction_for_the_hole's_images_already_included_eV": 2.61}}, {"line": "Br 3d5/2", "atom": "Br3", "which_is": "Br in HfBr4, bonded to Hf", "atoms_like_it_with_itself": 1, "bond_lengths_ang": {"Hf": [2.53]}, "height_over_the_clean_face's_outermost_heavy_atom_ang": 2.9, "binding_energy_eV": {"r²SCAN": 73.54, "HSE06": 73.57, "PBEsol": 73.61}, "shifts": [{"from": "free HfBr4's Br bonded to Hf", "eV": {"r²SCAN": -2.64, "HSE06": -2.63, "PBEsol": -2.57}, "initial-state_part_in_r²SCAN_eV": -1.54, "final-state_part_in_r²SCAN_eV": -1.1}], "in_r²SCAN": {"bader_charge_without_and_with_the_hole_e": [-0.6, 0.1], "species'_gain_of_bader_electrons_with_the_hole": 0.24, "correction_for_the_hole's_images_already_included_eV": 2.85}}, {"line": "Hf 4f7/2", "atom": "Hf4", "which_is": "surface Hf bonded to 6 O, and to Br of the species", "atoms_like_it_with_itself": 3, "bond_lengths_ang": {"O": [2.05, 2.09, 2.1, 2.18, 2.2, 2.27], "species Br": [2.74]}, "height_over_the_clean_face's_outermost_heavy_atom_ang": -1.6, "binding_energy_eV": {"r²SCAN": 21.46, "HSE06": 21.45, "PBEsol": 21.09}, "shifts": [{"from": "the substrate's own line", "eV": {"r²SCAN": 0.13, "HSE06": 0.14, "PBEsol": 0.12}, "initial-state_part_in_r²SCAN_eV": 0.17, "final-state_part_in_r²SCAN_eV": -0.04}], "in_r²SCAN": {"bader_charge_without_and_with_the_hole_e": [2.62, 2.72], "range_of_the_like_atoms'_initial-state_shifts_from_this_one_eV": [-0.12, 0.08], "correction_for_the_hole's_images_already_included_eV": 2.42}}, {"line": "O 1s", "atom": "O5", "which_is": "surface O bonded to 3 Hf, and to Hf of the species", "atoms_like_it_with_itself": 1, "bond_lengths_ang": {"Hf": [2.25, 2.25, 2.27], "species Hf": [2.21]}, "height_over_the_clean_face's_outermost_heavy_atom_ang": -1.3, "binding_energy_eV": {"r²SCAN": 535.47, "HSE06": 535.49, "PBEsol": 535.58}, "shifts": [{"from": "the substrate's own line", "eV": {"r²SCAN": 0.27, "HSE06": 0.3, "PBEsol": 0.23}, "initial-state_part_in_r²SCAN_eV": 0.34, "final-state_part_in_r²SCAN_eV": -0.07}], "in_r²SCAN": {"bader_charge_without_and_with_the_hole_e": [-1.38, -0.84], "correction_for_the_hole's_images_already_included_eV": 2.46}}, {"line": "O 1s", "atom": "O6", "which_is": "surface O bonded to 2 H and Hf", "atoms_like_it_with_itself": 1, "bond_lengths_ang": {"H": [0.96, 0.99], "Hf": [2.26]}, "hydrogen_bonds": ["donated to O, 1.75 Å from the H"], "height_over_the_clean_face's_outermost_heavy_atom_ang": 0.1, "binding_energy_eV": {"r²SCAN": 538.84, "HSE06": 538.86, "PBEsol": 538.72}, "shifts": [{"from": "the substrate's own line", "eV": {"r²SCAN": 3.64, "HSE06": 3.66, "PBEsol": 3.37}, "initial-state_part_in_r²SCAN_eV": 1.78, "final-state_part_in_r²SCAN_eV": 1.86}], "in_r²SCAN": {"bader_charge_without_and_with_the_hole_e": [-1.31, -0.89], "correction_for_the_hole's_images_already_included_eV": 2.53}}, {"line": "O 1s", "atom": "O7", "which_is": "surface O bonded to 2 Hf, and to Hf of the species", "atoms_like_it_with_itself": 1, "bond_lengths_ang": {"Hf": [2.13, 2.27], "species Hf": [1.96]}, "hydrogen_bonds": ["accepted from O, 1.75 Å from the H"], "height_over_the_clean_face's_outermost_heavy_atom_ang": -0.6, "binding_energy_eV": {"r²SCAN": 535.58, "HSE06": 535.59, "PBEsol": 535.71}, "shifts": [{"from": "the substrate's own line", "eV": {"r²SCAN": 0.38, "HSE06": 0.39, "PBEsol": 0.36}, "initial-state_part_in_r²SCAN_eV": 0.35, "final-state_part_in_r²SCAN_eV": 0.03}], "in_r²SCAN": {"bader_charge_without_and_with_the_hole_e": [-1.29, -0.8], "correction_for_the_hole's_images_already_included_eV": 2.51}}], "agreement_of_the_functionals": {"shifts_whose_sign_they_agree_on": 8, "shifts_whose_sign_they_disagree_on": 0, "their_mean_span": "0.08 eV, or 6% of the shifts' mean size"}, "clean_face's_top_atoms'_binding_energies_in_r²SCAN_eV": ["O bonded to H and Hf, 0.0 Å deep: 535.96", "Hf bonded to 7 O, 1.9 Å deep: 21.28", "Hf bonded to 7 O, 2.2 Å deep: 21.59", "O bonded to H and 2 Hf, 0.6 Å deep: 536.22", "O bonded to 3 Hf, 1.3 Å deep: 534.75", "O bonded to 3 Hf, 1.2 Å deep: 535.15", "Hf bonded to 6 O, 1.9 Å deep: 21.52", "O bonded to 4 Hf, 2.8 Å deep: 535.51", "O bonded to 3 Hf, 2.0 Å deep: 534.75", "O bonded to 3 Hf, 1.7 Å deep: 535.11", "O bonded to 3 Hf, 3.2 Å deep: 535.19"], "structure": {"about": "In Å, with z along the outward normal. The atoms with lines are numbered, and the rest of the species and the slab's nearest atoms follow.", "cell_ang": [[11.87, 0.0, 0.0], [-4.945, 11.033, 0.0], [0.0, 0.0, 24.0]], "atoms": ["Hf1 0.00 0.00 0.00", "Br2 2.47 -1.27 0.22", "Br3 0.74 0.75 2.30", "Hf4 -1.41 2.33 -2.20", "O5 0.17 -1.04 -1.94", "O6 1.62 3.77 -0.51", "O7 0.46 1.46 -1.23", "Br -1.93 2.02 0.47", "Br -1.79 -1.77 0.55", "H 2.46 3.61 -0.05", "H 1.12 2.92 -0.53", "O -0.10 3.87 -2.49", "O -0.37 1.36 -3.72", "O -3.16 2.35 -3.37", "Hf 1.41 0.56 -2.91", "O -2.25 0.33 -2.03", "O -2.47 4.22 -1.80", "Hf 1.24 -2.96 -2.42", "Hf 1.87 4.45 -2.65", "Hf -1.95 -1.70 -2.42", "O 2.35 -1.31 -3.36", "H 1.61 -3.75 0.08", "O -0.77 -3.45 -2.55", "O 3.87 4.09 -1.91", "H -3.92 0.16 0.03", "O 3.20 0.61 -1.89", "O 2.31 2.51 -3.31", "Hf 4.19 -1.34 -2.21", "O 0.96 -3.84 -0.62", "O -3.18 -3.27 -1.80", "O 0.80 6.24 -2.30", "O 3.31 -3.34 -2.03", "O -1.82 -1.84 -4.43"]}, "run_times": ["the ground state of a slab in VASP, in PBEsol and then r²SCAN and then HSE06, with its answer to a field (131 atoms): 4,690 s on 16 vCPUs (AMD EPYC).", "a core hole of a slab in VASP, in PBEsol and then r²SCAN and then HSE06, 7 runs (131 atoms): 1,909 to 3,605 s each on 16 vCPUs (AMD EPYC, Intel Xeon)."]}